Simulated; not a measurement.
{"formula": "GeTe2", "space_group": "I-42d", "property": "refractive index and optical absorption", "method": {"name": "r²SCAN with spin–orbit coupling, by independent particles, with the shift that would give HSE06's gap without the coupling, and without excitons, local fields or phonons", "program": "dft", "known_error": "In our tests it missed 15 measured gaps of compounds of Tl, Pb or Bi by 0.4 eV on average, mostly too low, and eight refractive indices were 4% too high."}, "notes": ["Each transition is smeared by 0.1 eV, which limits how well an onset is placed.", "The remaining notes are on the crystal's structure and ground state.", "With spin–orbit coupling a gap in r²SCAN+rVV10 is usually too narrow, so it needn't be nearer the real one than the gap without."], "caution": "Some of these results are doubtful; see the notes after them.", "values": {"refractive_index_at_long_wavelengths": 3.29, "electronic_permittivity": 10.8, "refractive_index_at_589_nm": 3.73, "refractive_index_at_589_nm_by_polarisation": {"across c": 3.86, "along c": 3.52}, "birefringence_at_long_wavelengths": 0.023, "birefringence_at_589_nm": 0.348, "abbe_number": null, "onset_of_direct_absorption_at_1_per_μm_eV": 1.53, "onset_above_band_gap_eV": 0.91, "onset_of_direct_absorption_at_10_per_μm_eV": 1.71, "direct_absorption_at_589_nm_per_μm": 32, "efficiency_of_an_ideal_solar_cell_0.5_μm_thick_by_direct_absorption_percent": 9.0}, "structure": {"cell": {"a": 6.148, "c": 10.745}, "sites": [["Ge", "4a", 0, 0, 0], ["Te", "8d", 0.261, 0.25, 0.125]], "relaxed_in": "r²SCAN+rVV10", "starting_structure": "a calculated one from the Alexandria database"}, "ground_state": {"method": "r²SCAN+rVV10", "program": "dft", "energy_above_hull_meV_per_atom": 25, "magnetic_order": "none"}, "notes_on_the_results": {"notes": ["Every transition is moved up by 0.40 eV, which without the coupling would make the least direct gap 1.60 eV, as in HSE06. The coupling narrows r²SCAN's least direct gap by 0.28 eV, to 0.92 eV, which the shift makes 1.31 eV. It narrows r²SCAN's band gap by 0.17 eV, and the same change turns the 0.79 eV in HSE06 into 0.62 eV.", "The polarisations' onsets lie close together: their spread, from where one reaches 1 per μm to where all do, is 0.05 eV.", "Up to 8 eV, the mean ε₂, smoothed, has peaks of 11 at 2.1 eV and 14 at 4.6 eV.", "Light of 589 nm lies above the direct gap, so the index there is the real part of a complex one, which we haven't tested and which can change fast with the wavelength. The mean index doesn't rise from 656 nm to 486, where it is 4.27 and 3.12, so it has no Abbe number.", "Sunlight (AM1.5G) offers 61.6 mA/cm² above the band gap of 0.62 eV, of which a film 500 nm thick on a mirror, with no reflection at its front, absorbs 29.8. With only the radiative loss of a perfect absorber with that gap, a film's efficiency would be 9.0%. That counts only direct absorption. With so indirect a gap a real film also absorbs with a phonon's help, as silicon does, and could be far more efficient.", "Without the coupling, by the same functional and shift, absorption would reach 1 per μm at 1.68 eV, which is 0.89 eV above its band gap of 0.79 eV; at 589 nm the absorption would be 29 per μm and the index 3.93; a film's efficiency would be 10.6%.", "The onsets share the error of HSE06's gap. In our tests on 27 semiconductors to which it gave under 1 eV, HSE06 missed the measured gap by 0.2 eV on average.", "The remaining notes are on the crystal's structure and ground state.", "In r²SCAN+rVV10, a gap as narrow as this crystal's is often half the real one, or less."]}, "run_times": {"this_property": ["r²SCAN single point, 2 runs (6 atoms): 5 s (75 k-points) and 12 s (200 k-points) on 4 vCPUs.", "r²SCAN single point with band energies, 2 runs (6 atoms, 5×5×5 k-mesh): 10 s (bands at 6 k-points) and 24 s (bands at 70 k-points) on 4 vCPUs (Intel Xeon).", "HSE06 single point with band energies (6 atoms, 75 k-points, bands at 3 k-points): 69 s on 16 vCPUs (AMD EPYC).", "r²SCAN+SOC single point with band energies (6 atoms, 75 k-points, with a search for the band edges): 35 s on 16 vCPUs (AMD EPYC).", "r²SCAN+SOC single point with independent-particle optics (6 atoms, 7×7×7 k-mesh, 14×14×14 k-mesh for the optics, 72 empty bands): 7.2 min on 16 vCPUs (AMD EPYC).", "r²SCAN single point with independent-particle optics (6 atoms, 7×7×7 k-mesh, 14×14×14 k-mesh for the optics, 36 empty bands): 50 s on 16 vCPUs (AMD EPYC).", "r²SCAN single point with independent-particle optics (6 atoms, 200 k-points, 36 empty bands): 3.4 min on 4 vCPUs (Intel Xeon).", "Together these used 2.9 vCPU-hours."]}}